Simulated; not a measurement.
{"formula": "Sc2Co2Ge", "space_group": "C2/c", "property": "electric field gradients and quadrupole couplings", "method": {"name": "r²SCAN", "program": "dft", "known_error": "In our tests on 74 crystals, none a known magnet or with a U, 83 quadrupole couplings lay typically 10% from the measured ones, but small ones can be far off, and in four salts with nearly degenerate d orbitals Fe's Mössbauer splittings were mostly 1.6 to 3 times too large."}, "notes": ["The gradients are for atoms at rest. Vzz is the tensor's principal value of largest size. A coupling is the size of eQVzz/h, for the isotope's tabulated quadrupole moment Q (Stone, IAEA, INDC(NDS)-0833, 2021).", "The gradients are those of the magnetic state, whose order, uneven filling of the orbitals or slight distortion can give a site a gradient or an asymmetry that the structure's symmetry forbids. Where it makes a site's atoms differ, the largest is given. An NQR line leaves out the hyperfine field of that order, which would split it.", "The remaining notes are on the crystal's structure and ground state.", "r²SCAN puts the magnetic metals Cr, Fe and Co too low in energy beside many of their compounds, so one that has been made can seem unstable, most of all where that element is among its competing phases.", "r²SCAN can give a metal moments that are too large, or that the real one lacks, and can choose the wrong order."], "caution": "Some of these results are doubtful; see the notes after them.", "values": {"sites": {"Sc": {"Vzz_1e21_V_per_m2": 2.67, "asymmetry": 0.89, "Vzz_axis": "at 50° to its shortest bond (to Co)", "isotope": "45Sc", "quadrupole_coupling_size_MHz": 14.2, "highest_NQR_line_MHz": 2.79}, "Co": {"Vzz_1e21_V_per_m2": -1.45, "asymmetry": 0.2, "isotope": "59Co", "quadrupole_coupling_size_MHz": 14.7, "highest_NQR_line_MHz": 3.13}, "Ge": {"Vzz_1e21_V_per_m2": -7.35, "asymmetry": 0.17, "isotope": "73Ge", "quadrupole_coupling_size_MHz": 34.8, "highest_NQR_line_MHz": 5.79}}}, "structure": {"cell": {"a": 8.787, "b": 5.069, "c": 7.259, "beta": 104.4}, "sites": [["Sc", "8f", 0.1482, 0.1505, 0.1474], ["Co", "8f", 0.1402, 0.3564, 0.5018], ["Ge", "4e", 0, 0.6492, 0.25]], "relaxed_in": "r²SCAN", "starting_structure": "a calculated one from the Alexandria database"}, "ground_state": {"method": "r²SCAN", "program": "dft", "energy_above_hull_meV_per_atom": 103, "magnetic_order": "antiferromagnetic"}, "notes_on_the_results": {"notes": ["At Co and Ge, a coarser mesh of k-points may change the gradient by up to a quarter, or by 0.04 × 10²¹ V/m² where it is small.", "Where the asymmetry is near 1, Vzz's sign and axis say little."]}, "run_times": {"this_property": ["r²SCAN single point with electric field gradients, 2 runs (10 atoms, spin-polarised): 3.3 min (1,280 k-points) and 6.1 min (2,560 k-points) on 16 vCPUs (AMD EPYC)."]}}